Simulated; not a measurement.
{"formula": "Tm4Mn4Sn7", "space_group": "I4/mmm", "property": "magnetic moments under pressure", "method": {"name": "r²SCAN, from cells of slightly less and more volume with the shape and atoms relaxed, at 0 K", "program": "our DFT code", "known_error": "In our tests of r²SCAN on three strongly magnetic metals, the net moment's fall with pressure was within 12% of the measured one in two of them, but three times too small in YFe₂, and in 29 crystals whose d ln m/d ln V was 1 or more, another meta-GGA found no magnetic order in half, and typically differed by a factor of two in the rest; none of those tests used our PAW files with 4f in the core."}, "notes": ["The values leave out spin–orbit coupling.", "The remaining notes are on the crystal's structure and ground state.", "Tm is calculated as trivalent, with its 4f electrons held in the core, so their moment and levels are left out. Its PAW file is pslibrary's, regenerated with an added f projector that was set by agreement with VASP.", "r²SCAN can give a metal moments that are too large, or that the real one lacks, and can choose the wrong order."], "values": {"log_moment_slope_with_log_volume": 0.61, "hydrostatic_bulk_modulus_GPa": 70.4}, "structure": {"cell": {"a": 14.951, "c": 5.943}, "sites": [["Tm", "8h", 0.3612, 0.3612, 0], ["Tm", "8i", 0.1928, 0, 0], ["Mn", "16k", 0.1503, 0.6503, 0.25], ["Sn", "4e", 0, 0, 0.2506], ["Sn", "8h", 0.2013, 0.2013, 0], ["Sn", "8i", 0.4037, 0, 0], ["Sn", "8j", 0.2168, 0.5, 0]], "relaxed_in": "r²SCAN", "starting_structure": "a measured one from the Crystallography Open Database"}, "ground_state": {"method": "r²SCAN", "program": "our DFT code", "energy_above_hull_meV_per_atom": 0, "magnetic_order_without_4f_moments": "antiferromagnetic"}, "notes_on_the_results": {"notes": ["With 2% less and more volume (steps of 0.02 in ln V), and the shape and atoms relaxed, in the same magnetic order, the pressure changes by +1.48 and −1.34 GPa, which is a bulk modulus of 70.4 GPa. Each 1% of volume changes a by 0.30% and c by 0.39%.", "The integral of the spin density's size, which is 1.18 μB per atom, changes by −1.25% when squeezed and by +1.19% when stretched, so d ln m/d ln V is 0.61."]}, "run_times": {"this_property": ["Our DFT code, r²SCAN relaxation in a fixed cell, 5 runs (60 atoms, 80 k-points, spin-polarised): from 5.6 min (3 steps) to 8.3 min (4 steps) on 16 vCPUs (Intel Xeon), summing to 35 min."]}}